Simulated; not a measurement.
{"formula": "LaCu2Si2", "space_group": "I4/mmm", "property": "electron–phonon coupling and superconductivity", "method": {"name": "Harmonic phonons and their coupling to the electrons by linear response in r²SCAN, without spin–orbit coupling, and then the isotropic Eliashberg equations, with an assumed μ* of 0.13, the conventional value (arXiv:cond-mat/9604124), which we take at the phonons' root mean square energy", "program": "dft", "known_error": "In our tests on 39 superconductors it gave 0.3 to 5.5 times the measured transition temperature, and typically 1.3 times, on 20 its λ was typically 1.5 times the value inferred from experiment, and a few metals that hardly superconduct, or don't, got transitions of up to 12 K."}, "notes": ["The mesh of phonons stands for a supercell 12 Å wide. The electrons' smearing of 0.4 eV, with which the phonons were calculated, can hide a weak charge-density wave. For the sums over the Fermi surface, the phonons and their coupling were interpolated onto a much denser mesh.", "A transition temperature of zero means that none was found down to 0.1 K."], "caution": "The crystal's structure or ground state is in some doubt; see the notes after the results.", "structure": {"cell": {"a": 4.153, "c": 9.875}, "sites": [["La", "2a", 0, 0, 0], ["Cu", "4d", 0, 0.5, 0.25], ["Si", "4e", 0, 0, 0.3765]], "relaxed_in": "r²SCAN", "starting_structure": "a calculated one from the Materials Project"}, "values": {"electron_phonon_coupling_lambda": 0.29, "lambda_by_the_element_that_moves": {"La": 0.06, "Cu": 0.12, "Si": 0.11}, "three_lowest_branches_share_of_lambda_percent": 35, "most_strongly_coupled_share_of_the_zone_that_gives_half_of_lambda_percent": 39, "superconducting_temperature_K": 0.0, "superconducting_temperature_at_other_mu_star_K": {"0.10": 0, "0.16": 0}, "superconducting_temperature_anisotropic_K": 0.0, "sommerfeld_coefficient_with_phonon_enhancement_mJ_per_K2_per_mol_of_formula_units": 4.3, "states_of_both_spins_at_fermi_level_per_eV_per_atom": 0.28, "plasma_energy_eV": 5.0, "root_mean_square_fermi_speed_1e6_m_per_s": 0.76, "coupling_weighted_logarithmic_mean_phonon_energy_meV": 19, "coupling_weighted_root_mean_square_phonon_energy_meV": 26, "lambda_times_mean_square_phonon_energy_meV2": 190, "phonon_energy_below_which_half_of_lambda_lies_meV": 17, "highest_phonon_energy_meV": 47}, "measured": ["Measured: Sommerfeld coefficient 0.8 mJ/(K²·mol of atoms) (ThCr2Si2 type, approximate)."], "ground_state": {"method": "r²SCAN", "program": "dft", "energy_above_hull_meV_per_atom": 0, "magnetic_order": "none"}, "notes_on_the_results": {"notes": ["With an eighth of the points on the mesh for the Fermi surface, λ comes out 3% lower. The full mesh's density of states is within 3% of the converged one. The phonons' own mesh wasn't refined. At q = (0.5, 0, 0.5) in the reciprocal axes of the cell that is given, where a distortion would double the primitive cell, the phonons are merely interpolated, so an instability there could be missed.", "The remaining notes are on the crystal's structure and ground state.", "Learned potentials relaxed some other structures of this formula and put them higher, and DFT didn't calculate them, so one may still be lower."]}, "run_times": {"this_property": ["r²SCAN single point, 2 runs (5 atoms): 6 s (128 k-points) and 10 s (1,125 k-points) on 4 vCPUs (AMD EPYC).", "r²SCAN relaxation (5 atoms, 512 k-points, 2 steps): 10 s on 4 vCPUs (AMD EPYC).", "r²SCAN DFPT electron–phonon coupling with its ground state, Boltzmann resistivity and Eliashberg equations (5 atoms, 432 k-points, 16-point q-mesh, 16,000-point fine k- and q-mesh): 41 min on 16 vCPUs (AMD EPYC).", "Together these used 11 vCPU-hours."]}}